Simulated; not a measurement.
{"formula": "LaCoGe", "space_group": "Pnma", "property": "relaxed structure and formation energy", "method": {"name": "r²SCAN", "program": "dft", "known_error": "On magnetic metals in our tests, it missed measured formation enthalpies by 0.08 eV per atom and volumes by 2% on average. Its competing phases and elements may have used any of our builds. Put on one zero, their energies agreed within 0.13 meV per atom in nine of ten, but about one magnetic run in fifty ended in another state."}, "notes": ["A learned potential took the relaxation's first steps, and DFT finished it. No distortion of lower symmetry was looked for, except any that an order of spins or orbitals brings, so the crystal may be unstable against one.", "The hull is built from a list of measured and predicted phases of these elements, in the same method. Most of those were relaxed by a learned potential and then loosely by DFT, which in a few left the potential's cell as it was.", "In our tests the cohesive energies of 22 transition metals missed by 0.4 eV per atom on average, and a compound carries its elements' errors in proportion.", "The states at the Fermi level are averaged over about 0.1 eV.", "The formation energy is relative to double hcp La, ferromagnetic fcc Co (lower in r²SCAN than its usual form) and diamond Ge.", "r²SCAN puts the magnetic metals Cr, Fe and Co too low in energy beside many of their compounds, so one that has been made can seem unstable, most of all where that element is among its competing phases. In our tests, the formation energies of CoSb, Co₂P, Zr₂Co, HfCo₂, FeGe, FeSi and Cr₃Si lay about 0.1 to 0.2 eV per atom above measured ones, but those of Pt's alloys with Cr or Fe (CrPt₃, FePt, FePt₃ and Fe₃Pt) lay about as far below.", "r²SCAN can give a metal moments that are too large, or that the real one lacks, and can choose the wrong order."], "values": {"formation_energy_eV_per_atom": -0.526, "energy_above_hull_meV_per_atom": 107, "cohesive_energy_eV_per_atom": 4.71, "band_gap_eV": 0.0, "states_at_fermi_level_per_eV_per_atom": 0.46, "unenhanced_sommerfeld_coefficient_mJ_per_K2_per_mol_of_atoms": 1.08, "density_g_per_cm3": 7.61, "volume_Å3_per_atom": 19.67, "magnetic_order": "antiferromagnetic", "kind_of_order_is_decided_in_this_method": true, "net_moment_μB_per_formula_unit": 0.0, "dimensions_of_bonding": 3, "is_polar": false, "nearest_neighbours_Å": {"Co–Ge": 2.51, "La–Co": 2.94}, "neighbours": {"La": "4 Co (2 at 2.94, 1 at 2.99 and 1 at 3.02 Å), 6 Ge at 3.15 to 3.32 Å and 4 La (2 at 3.39 and 2 at 3.92 Å) [2 more Co at 3.81 Å]", "Co": "4 Ge (2 at 2.51 and 2 at 2.62 Å) and 4 La (2 at 2.94, 1 at 2.99 and 1 at 3.02 Å)", "Ge": "4 Co (2 at 2.51 and 2 at 2.62 Å) and 6 La at 3.15 to 3.32 Å"}, "shortest_distances_of_other_pairs_Å": {"Co–Co": 3.3, "Ge–Ge": 3.93}, "lowest_mixture_of_other_formulas": [{"formula": "La4Ge3", "space_group": "I-43d", "share_of_atoms": 0.467, "formation_energy_eV_per_atom": -0.974, "structure_is_by_analogy": true}, {"formula": "LaCo2Ge2", "space_group": "I4/mmm", "share_of_atoms": 0.333, "formation_energy_eV_per_atom": -0.537, "structure_is_from": "the Materials Project"}, {"formula": "Co", "share_of_atoms": 0.2}], "energy_above_that_mixture_meV_per_atom": 107}, "measured": ["Measured on LaCoGe (P4/nmm): volume 20.60 Å³/atom (diffraction)."], "structure": {"cell": {"a": 7.618, "b": 4.547, "c": 6.814}, "sites": [["La", "4c", 0.0329, 0.25, 0.1807], ["Co", "4c", 0.3575, 0.25, 0.926], ["Ge", "4c", 0.1846, 0.25, 0.6123]], "relaxed_in": "r²SCAN", "before_relaxation": {"source": "a calculated one from the Alexandria database", "space_group": "Pnma", "cell": {"a": 7.495, "b": 4.517, "c": 6.767}, "sites": [["La", "4c", 0.0291, 0.25, 0.1748], ["Co", "4c", 0.3634, 0.25, 0.9261], ["Ge", "4c", 0.1855, 0.25, 0.6133]]}}, "notes_on_the_results": {"notes": ["Another structure of this formula, a measured one (COD 1528194) in space group P4/nmm, lies 71 meV per atom below the crystal. That structure has a formation energy of −0.598 eV per atom and 21.2 Å³ per atom, and is listed with 6 atoms in its primitive cell. On its own mesh of k-points, that structure's gap is zero in r²SCAN.", "The relaxed crystal is itself among the listed phases, one built by analogy with a form of SmCoGe."]}, "run_times": {"relaxation_and_ground_state": ["The learned potential PET-OMat, first guess at the structure, which DFT may not use (12 atoms): 16 s on 4 vCPUs (AMD EPYC).", "r²SCAN single point, 8 runs (12 atoms): from 9 s (144 k-points, light settings) to 25 s (144 k-points, spin-polarised, light settings) on 4 vCPUs (AMD EPYC), summing to 2.5 min.", "r²SCAN single point, 12 runs (spin-polarised): from 9 s (12 atoms, 144 k-points, light settings) to 49 s (12 atoms, 400 k-points) on 16 vCPUs, summing to 5.5 min.", "r²SCAN relaxation, 2 runs (12 atoms, 168 k-points, spin-polarised): 35 s (7 steps) and 40 s (9 steps) on 16 vCPUs (Intel Xeon).", "r²SCAN single point with band energies (12 atoms, 400 k-points, bands at 261 k-points, spin-polarised): 50 s on 16 vCPUs (Intel Xeon).", "Together these used 2.2 vCPU-hours."]}}